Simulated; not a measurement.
{"formula": "NbCo5Al4", "space_group": "P4/mmm", "property": "magnetic moments under pressure", "method": {"name": "r²SCAN, from cells of slightly less and more volume with the shape and atoms relaxed, at 0 K", "program": "dft", "known_error": "In our tests of r²SCAN on three strongly magnetic metals, the net moment's fall with pressure was within 12% of the measured one in two of them, but three times too small in YFe₂, and in 29 crystals whose d ln m/d ln V was 1 or more, another meta-GGA found no magnetic order in half, and typically differed by a factor of two in the rest."}, "notes": ["The remaining notes are on the crystal's structure and ground state.", "r²SCAN puts the magnetic metals Cr, Fe and Co too low in energy beside many of their compounds, so one that has been made can seem unstable, most of all where that element is among its competing phases.", "r²SCAN can give a metal moments that are too large, or that the real one lacks, and can choose the wrong order."], "structure": {"cell": {"a": 2.821, "c": 15.091}, "sites": [["Nb", "1a", 0, 0, 0], ["Co", "1d", 0.5, 0.5, 0.5], ["Co", "2h", 0.5, 0.5, 0.1176], ["Co", "2h", 0.5, 0.5, 0.311], ["Al", "2g", 0, 0, 0.2144], ["Al", "2g", 0, 0, 0.405]], "relaxed_in": "r²SCAN", "starting_structure": "a calculated one from the Alexandria database"}, "values": {"log_moment_slope_with_log_volume": 4.77, "hydrostatic_bulk_modulus_GPa": 165}, "ground_state": {"method": "r²SCAN", "program": "dft", "energy_above_hull_meV_per_atom": 61, "magnetic_order": "antiferromagnetic"}, "notes_on_the_results": {"notes": ["With 2% less and more volume (steps of 0.02 in ln V), and the shape and atoms relaxed, in the same magnetic order, the pressure changes by +3.47 and −3.14 GPa, which is a bulk modulus of 165 GPa. Each 1% of volume changes a by 0.35% and c by 0.31%.", "The integral of the spin density's size, which is 0.44 μB per atom, changes by −9.42% when squeezed and by +9.67% when stretched, so d ln m/d ln V is 4.77."]}, "run_times": {"this_property": ["r²SCAN relaxation in a fixed cell, 5 runs (20 atoms, 400 k-points, spin-polarised): from 44 s (3 steps) to 72 s (4 steps) on 16 vCPUs, summing to 4.3 min."]}}